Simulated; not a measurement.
{"formula": "V3Cr2", "space_group": "I4/mmm", "property": "plasma frequency and Fermi velocity", "method": {"name": "r²SCAN", "program": "The DFT code and BoltzTraP2 26.3.1", "known_error": "In our tests on 28 metals, its plasma frequencies missed the measured ones by 13% in the median and were mostly too high, most of all in the magnets Fe and FeSn, at 1.7 and 2.6 times the measured."}, "notes": ["BoltzTraP2 interpolated the bands from 741 irreducible k-points. The sums over the Fermi surface are at 300 K, without spin–orbit coupling. The plasma frequency is Drude's, unscreened. All electrons are taken to have one mean free path λ, which isn't calculated. Correlations that make electrons heavier are left out.", "These are the figures of the magnetic order that is given, and can change much with that order.", "The remaining notes are on the crystal's structure and ground state.", "r²SCAN puts the magnetic metals Cr, Fe and Co too low in energy beside many of their compounds, so one that has been made can seem unstable, most of all where that element is among its competing phases.", "r²SCAN can give a metal moments that are too large, or that the real one lacks, and can choose the wrong order."], "values": {"plasma_frequency_eV": 6.17, "rms_fermi_velocity_1e5_m_per_s": 4.41, "resistivity_times_mean_free_path_1e-16_ohm_m2": 6.0, "lowest_plasma_frequency_eV": 5.16, "highest_plasma_frequency_eV": 6.61, "resistivity_times_mean_free_path_along_best_axis_1e-16_ohm_m2": 5.24, "resistivity_times_mean_free_path_along_worst_axis_1e-16_ohm_m2": 8.49, "spin_polarisation_of_current_percent": -32}, "structure": {"cell": {"a": 2.929, "c": 14.729}, "sites": [["V", "2a", 0, 0, 0], ["V", "4e", 0, 0, 0.1969], ["Cr", "4e", 0, 0, 0.4]], "relaxed_in": "r²SCAN", "starting_structure": "a calculated one from the Alexandria database"}, "ground_state": {"method": "r²SCAN", "program": "dft", "energy_above_hull_meV_per_atom": 19, "magnetic_order": "ferrimagnetic"}, "notes_on_the_results": {"notes": ["The plasma frequency is 6.61 eV in the ab plane and 5.16 along c, with a root mean square of 6.17.", "The resistivity times λ is 5.24 × 10⁻¹⁶ Ω m² in the ab plane and 8.49 along c, with a harmonic mean of 6.00.", "The mean plasma frequency is 3.59 eV for the majority spin and 5.02 eV for the minority spin, which add in squares. In these sums the two spins have 0.25 and 0.69 states per eV and atom, with root-mean-square velocities of 4.94 and 4.19 × 10⁵ m/s. With one relaxation time, the current's spin polarisation is 32%, in favour of the minority spin."]}, "run_times": {"this_property": ["r²SCAN single point with band energies (5 atoms, 1,600 k-points, bands at 119 k-points, spin-polarised): 22 s on 4 vCPUs (AMD EPYC).", "r²SCAN single point with band energies, 4 runs (5 atoms, 1,600 k-points, spin-polarised): from 9 s (bands at 320 k-points) to 17 s (bands at 741 k-points) on 16 vCPUs (AMD EPYC), summing to 51 s.", "BoltzTraP2, band interpolation and Boltzmann transport, 3 runs (5 atoms, 13 bands): from 8 s (119 irreducible k-points) to 13 s (741 irreducible k-points) on 4 vCPUs (AMD EPYC), summing to 31 s.", "Together these used 17 vCPU-minutes."]}}